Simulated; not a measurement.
{"formula": "KSbF4", "space_group": "Pmmn", "property": "band gap", "method": {"name": "HSE06, without phonons or spin–orbit coupling, but for the values that name the coupling", "program": "dft"}, "notes": ["HSE06's band edges were sought on its k-mesh, at points where the ground state's bands lie at or near their edges, and where its own levels pointed to a narrower gap. So a place that symmetry doesn't fix is usually taken from those bands, and is only rough.", "The change that spin–orbit coupling makes to the gap is from HSE06 made self-consistent with it.", "Coordinates of k are in the reciprocal axes of the conventional cell."], "structure": {"origin_choice": 2, "cell": {"a": 11.538, "b": 16.164, "c": 4.542}, "sites": [["K", "4c", 0, 0, 0], ["K", "4e", 0.25, 0.1332, 0.3908], ["Sb", "4e", 0.25, 0.5958, 0.5718], ["Sb", "4f", 0.4998, 0.25, 0.9452], ["F", "4e", 0.25, 0.5398, 0.9524], ["F", "4f", 0.0787, 0.25, 0.3297], ["F", "8g", 0.0959, 0.651, 0.8104], ["F", "8g", 0.117, 0.1587, 0.8793], ["F", "8g", 0.1319, 0.5082, 0.482]], "relaxed_in": "r²SCAN", "starting_structure": "a measured one from the Crystallography Open Database"}, "values": {"band_gap_eV": 5.69, "gap_type": "indirect", "valence_top_at": "near k = (0.44, 0, 0)", "conduction_bottom_at": "zone-boundary point k = (0, 0, 0.5)", "least_direct_gap_eV": 5.74, "least_direct_gap_at": "zone-boundary point k = (0.5, 0.5, 0)", "band_gap_with_spin_orbit_eV": 5.63, "least_direct_gap_with_spin_orbit_eV": 5.7}, "ground_state": {"method": "r²SCAN", "program": "dft", "energy_above_hull_meV_per_atom": 0, "band_gap_eV": 4.9, "band_gap_with_spin_orbit_eV": 4.84, "magnetic_order": "none"}, "notes_on_the_results": {"on_the_method": {"known_error": "In our tests on ten ionic halides to which it gave 4 to 6 eV, HSE06 was 1.1 to 2.6 eV narrower than the measured band gap."}}, "run_times": {"this_property": ["HSE06 single point with band energies, 2 runs (48 atoms): 26 s (6 k-points, bands at 3 k-points) and 36 s (8 k-points, bands at 6 k-points) on 32 vCPUs (AMD EPYC).", "HSE06+SOC single point with band energies (48 atoms, 6 k-points, bands at 3 k-points): 3.0 min on 32 vCPUs (AMD EPYC).", "Together these used 2.2 vCPU-hours."]}}